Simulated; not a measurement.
{"formula": "Y2Fe2Al2C", "space_group": "C2/m", "property": "phonon-limited electrical resistivity", "method": {"name": "An attempt at harmonic phonons and their coupling to each spin's electrons by linear response in PBEsol, without spin–orbit coupling", "program": "dft", "known_error": "It leaves out magnons and disorder of the spins, and in our tests it gave 0.24 to 0.79 times the measured resistivities of seven magnets that are ordered at 300 K, and Fe's current a polarisation of 21%, against 77% measured in a film (arXiv:2412.20531)."}, "notes": ["It's in PBEsol since we don't run r²SCAN's linear response on magnets.", "The remaining notes are on the crystal's structure and ground state.", "r²SCAN puts the magnetic metals Cr, Fe and Co too low in energy beside many of their compounds, so one that has been made can seem unstable, most of all where that element is among its competing phases.", "r²SCAN can give a metal moments that are too large, or that the real one lacks, and can choose the wrong order."], "caution": "The crystal's structure or ground state is in some doubt; see the notes after the results.", "values": {"resistivity_300K_microohm_cm": null}, "structure": {"cell": {"a": 12.335, "b": 3.615, "c": 7.455, "beta": 133.16}, "sites": [["Y", "4i", 0.4347, 0, 0.1428], ["Fe", "4i", 0.1908, 0, 0.3192], ["Al", "4i", 0.1421, 0, 0.6072], ["C", "2a", 0, 0, 0]], "relaxed_in": "r²SCAN", "starting_structure": "a calculated one, made by putting other elements into a structure from the Materials Project or the Crystallography Open Database and relaxing it with the learned potential PET-OMat"}, "ground_state": {"method": "r²SCAN", "program": "dft", "energy_above_hull_meV_per_atom": 73, "magnetic_order": "antiferromagnetic"}, "notes_on_the_results": {"notes": ["No value is given. PBEsol loses its moments, so the response would be of another state than the ground state's. Either state may be the real one.", "The remaining notes are on the crystal's structure and ground state.", "The crystal's relaxation moved far from the starting structure."]}, "run_times": {"this_property": ["PBEsol single point (14 atoms, 48 k-points, spin-polarised): 16 s on 4 vCPUs (Intel Xeon).", "PBEsol single point, 2 runs (14 atoms, 378 k-points): 12 s and 35 s (spin-polarised) on 16 vCPUs (Intel Xeon).", "PBEsol relaxation, 2 runs (14 atoms): 13 s (168 k-points, 5 steps) and 35 s (150 k-points, spin-polarised, 9 steps) on 16 vCPUs (Intel Xeon).", "Together these used 26 vCPU-minutes."]}}